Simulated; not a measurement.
{"formula": "Mn2FeNi", "space_group": "I-4m2", "property": "plasma frequency and Fermi velocity", "method": {"name": "r²SCAN", "program": "The DFT code and BoltzTraP2 26.3.1", "known_error": "In our tests on 28 metals, its plasma frequencies missed the measured ones by 13% in the median and were mostly too high, most of all in the magnets Fe and FeSn, at 1.7 and 2.6 times the measured."}, "notes": ["BoltzTraP2 interpolated the bands from 330 irreducible k-points. The sums over the Fermi surface are at 300 K, without spin–orbit coupling. The plasma frequency is Drude's, unscreened. All electrons are taken to have one mean free path λ, which isn't calculated. Correlations that make electrons heavier are left out.", "These are the figures of the magnetic order that is given, and can change much with that order.", "The remaining notes are on the crystal's structure and ground state.", "r²SCAN puts the magnetic metals Cr, Fe and Co too low in energy beside many of their compounds, so one that has been made can seem unstable, most of all where that element is among its competing phases.", "r²SCAN can give a metal moments that are too large, or that the real one lacks, and can choose the wrong order.", "r²SCAN's large moments on Mn made several metals' volumes over 5% too large in our tests."], "values": {"plasma_frequency_eV": 4.37, "rms_fermi_velocity_1e5_m_per_s": 3.94, "resistivity_times_mean_free_path_1e-16_ohm_m2": 11.1, "lowest_plasma_frequency_eV": 4.06, "highest_plasma_frequency_eV": 4.93, "resistivity_times_mean_free_path_along_best_axis_1e-16_ohm_m2": 8.81, "resistivity_times_mean_free_path_along_worst_axis_1e-16_ohm_m2": 12.7, "spin_polarisation_of_current_percent": 1}, "structure": {"cell": {"a": 3.615, "c": 7.462}, "sites": [["Mn", "2a", 0, 0, 0], ["Mn", "2c", 0, 0.5, 0.25], ["Fe", "2b", 0, 0, 0.5], ["Ni", "2d", 0, 0.5, 0.75]], "relaxed_in": "r²SCAN", "starting_structure": "a calculated one from the Alexandria database"}, "ground_state": {"method": "r²SCAN", "program": "dft", "energy_above_hull_meV_per_atom": 88, "magnetic_order": "ferrimagnetic"}, "notes_on_the_results": {"notes": ["The plasma frequency is 4.06 eV in the ab plane and 4.93 along c, with a root mean square of 4.37.", "The resistivity times λ is 12.7 × 10⁻¹⁶ Ω m² in the ab plane and 8.81 along c, with a harmonic mean of 11.1.", "The mean plasma frequency is 3.11 eV for the majority spin and 3.07 eV for the minority spin, which add in squares. In these sums the two spins have 0.18 and 0.40 states per eV and atom, with root-mean-square velocities of 5.03 and 3.33 × 10⁵ m/s. With one relaxation time, the current's spin polarisation is 1%, in favour of the majority spin."]}, "run_times": {"this_property": ["r²SCAN single point with band energies, 3 runs (4 atoms, 4,500 k-points, spin-polarised): from 15 s (bands at 153 k-points) to 18 s (bands at 320 k-points) on 16 vCPUs (AMD EPYC), summing to 51 s.", "BoltzTraP2, band interpolation and Boltzmann transport, 2 runs (4 atoms, 8 bands): 11 s (153 irreducible k-points) and 12 s (330 irreducible k-points) on 4 vCPUs (Intel Xeon).", "Together these used 15 vCPU-minutes."]}}